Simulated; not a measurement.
{"formula": "BiSc6S4", "space_group": "Cmcm", "property": "Bader charges", "method": {"name": "r²SCAN, with Bader's analysis of the density", "program": "our DFT code", "known_error": "In our tests on over 100 crystals, our DFT code's and VASP's mean charges of an element differed by 0.01 e in the median, and by about 0.3 e at most, in perchlorates, where our DFT code's match a calculation with all the electrons."}, "notes": ["Sites are numbered by element in the order of the structure's list, and are given only where an element's atoms differ by 0.05 e or more.", "A Bader charge is not an oxidation state: in a salt it's usually smaller, and in an alloy it also counts how the atoms share the space.", "Our own script averages the atoms' charges, and gives any maximum of the density on a bond between two like atoms of a non-metal or metalloid to those atoms.", "Electrons between the atoms, as in an electride, count as an atom's unless the density has a maximum there.", "The values leave out spin–orbit coupling."], "values": {"mean_charges_e": {"Bi": -1.83, "Sc": 1.44, "S": -1.7}, "charges_of_unlike_sites_e": {"Sc1": 1.61, "Sc2": 1.32, "Sc3": 1.57, "Sc4": 1.28, "S1": -1.74, "S2": -1.67}, "mean_basin_volumes_Å3": {"Bi": 40.5, "Sc": 12.6, "S": 25.1}}, "structure": {"cell": {"a": 3.808, "b": 12.109, "c": 18.783}, "sites": [["Bi", "4c", 0, 0.1655, 0.25], ["Sc", "4a", 0, 0, 0], ["Sc", "4c", 0, 0.8523, 0.25], ["Sc", "8f", 0, 0.274, 0.0825], ["Sc", "8f", 0, 0.4644, 0.6578], ["S", "8f", 0, 0.0942, 0.6218], ["S", "8f", 0, 0.3625, 0.5414]], "relaxed_in": "r²SCAN", "starting_structure": "a calculated one from the Alexandria database"}, "ground_state": {"method": "r²SCAN", "program": "our DFT code", "energy_above_hull_meV_per_atom": 17, "magnetic_order": "none"}, "run_times": {"this_property": ["Our DFT code, r²SCAN single point with Bader charges (22 atoms, 216 k-points): 30 s on 16 vCPUs (AMD EPYC)."]}}